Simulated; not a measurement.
{"formula": "Ag3TaTe4", "space_group": "P-43m", "property": "Seebeck coefficient against doping and temperature", "of": {"carriers": "electrons"}, "method": {"name": "Boltzmann equation at a constant relaxation time, on HSE06's bands with spin–orbit coupling, as our own script fitted them to its levels and r²SCAN's", "program": "The DFT code and BoltzTraP2 26.3.1", "known_error": "In our only tests with gaps over 1 eV in r²SCAN, on three oxides and TiCoSb, whose gaps reach 2.2 eV, it fell short of all 14 measured coefficients, typically by a third."}, "notes": ["BoltzTraP2 interpolated the bands from 92 k-points that symmetry leaves distinct, and misses further points near the edges by about 2 meV.", "Each mass is that of one parabolic band with as many electrons and the same conductivity or Seebeck coefficient.", "While one sign of carrier conducts, the coefficient depends on how the relaxation time changes with energy, and not on its length. The second set of values has scattering in proportion to the density of states, which in doped crystals missed measurements by more, nearly always falling short, and sometimes had the wrong sign.", "The highest power factor is sought among the dopings of 10¹⁷ to 10²¹ per cm³ that give the coefficient the carriers' own sign, and leave the Fermi level within 0.5 eV of the gap.", "Doping only moves the Fermi level in the static crystal's bands, which is crude at 10²¹ per cm³. Phonon drag and polarons are left out, and whether the crystal can be so doped or so heated isn't calculated.", "The remaining notes are on the crystal's structure and ground state.", "r²SCAN+rVV10 puts Cu's and Ag's filled d levels too high, so such a compound's gap is typically 0.6 to 1.1 eV too narrow, and can close.", "With spin–orbit coupling a gap in r²SCAN+rVV10 is usually too narrow, so it needn't be nearer the real one than the gap without."], "caution": "Some of these results are doubtful; see the notes after them.", "structure": {"cell": {"a": 6.353}, "sites": [["Ag", "3c", 0, 0.5, 0.5], ["Ta", "1b", 0.5, 0.5, 0.5], ["Te", "4e", 0.2548, 0.2548, 0.2548]], "relaxed_in": "r²SCAN+rVV10", "starting_structure": "a calculated one from the Alexandria database"}, "values": {"net_doping_per_cm3": [1e+18, 1e+19, 1e+20, 1e+21], "seebeck_coefficient_microvolt_per_K": {"300 K": [-621, -423, -230, -68], "600 K": [-696, -498, -301, -112], "900 K": [-737, -539, -341, -148]}, "seebeck_coefficient_with_scattering_by_density_of_states_microvolt_per_K": {"300 K": [-577, -379, -187, -39], "600 K": [-651, -452, -256, -71], "900 K": [-692, -494, -296, -103]}, "conductivity_over_relaxation_time_1e18_per_ohm_m_s": {"300 K": [0.02, 0.2, 2.0, 19], "600 K": [0.018, 0.18, 1.8, 15], "900 K": [0.014, 0.14, 1.4, 12]}, "undoped_seebeck_coefficient_microvolt_per_K": {"900 K": 522}, "undoped_seebeck_coefficient_with_scattering_by_density_of_states_microvolt_per_K": {"900 K": 873}, "undoped_conductivity_over_relaxation_time_1e18_per_ohm_m_s": {"900 K": 0.00021}, "undoped_carriers_of_each_sign_per_cm3": {"900 K": 3800000000000000.0}, "fermi_level_above_the_conduction_band_bottom_eV": {"300 K": [-0.13, -0.07, 0.0, 0.12], "600 K": [-0.3, -0.18, -0.06, 0.1], "900 K": [-0.51, -0.33, -0.15, 0.06]}, "conductivity_mass_in_electron_masses": {"300 K": [1.4, 1.4, 1.4, 1.5], "600 K": [1.6, 1.6, 1.6, 1.8], "900 K": [2.0, 2.0, 2.0, 2.3]}, "seebeck_mass_in_electron_masses": {"300 K": [2.7, 2.7, 2.7, 2.3], "600 K": [2.4, 2.4, 2.4, 2.1], "900 K": [2.2, 2.2, 2.2, 2.0]}, "highest_power_factor_over_relaxation_time_1e10_W_per_m_K2_s": {"300 K": 13, "600 K": 23, "900 K": 28}, "doping_at_that_power_factor_per_cm3": {"300 K": 3e+20, "600 K": 4e+20, "900 K": 6e+20}, "seebeck_coefficient_at_that_power_factor_microvolt_per_K": {"300 K": -139, "600 K": -176, "900 K": -186}, "gap_of_these_bands_eV": 1.75}, "ground_state": {"method": "r²SCAN+rVV10", "program": "dft", "energy_above_hull_meV_per_atom": 0, "magnetic_order": "none"}, "notes_on_the_results": {"notes": ["The bands are r²SCAN's, corrected by a fit to HSE06's own levels at 34 k-points. Near the edges the fit misses a point that is left out of it by about 7 meV, on average.", "The bands have a gap of 1.75 eV, against a gap of 1.33 eV in r²SCAN with spin–orbit coupling.", "Within 0.3 eV of their bottom, the conduction bands have minima at X (3 valleys) and at a point near k = (0.5, 0.5, 0.12) (6 valleys, in one spin–orbit branch, 0.27 eV higher). Here k is in the reciprocal axes of the conventional cell. Valleys with a barrier of under 15 meV between them count as one. Where the coupling parts the spins, a valley that is named for a point may lie beside it.", "The undoped values hang on the gap, and the coefficient above all on the assumption that electrons and holes have the same relaxation time. At 900 K they hold only for a perfect crystal, since a real one's defects can outnumber so few carriers. At 900 K the coefficient can be tens of μV/K off, since the sums count no state over 18 kT from the Fermi level. At 300 and 600 K the gap is too wide for the sums to give them."]}, "run_times": {"this_property": ["r²SCAN single point, 2 runs (8 atoms): 11 s (256 k-points) and 12 s (32 k-points) on 4 vCPUs (AMD EPYC).", "r²SCAN single point with band energies, 2 runs (8 atoms, 32 k-points): 11 s (bands at 13 k-points) and 16 s (bands at 19 k-points) on 4 vCPUs (AMD EPYC).", "r²SCAN+SOC single point with band energies, 3 runs (8 atoms, 32 k-points): from 13 s (bands at 20 k-points) to 39 s (bands at 83 k-points) on 16 vCPUs (AMD EPYC), summing to 66 s.", "r²SCAN+SOC single point with band energies, 2 runs (8 atoms, 32 k-points): 21 s (bands at 4 k-points) and 26 s (bands at 10 k-points) on 4 vCPUs (AMD EPYC).", "Gaussian-process model of a hybrid's correction to the bands, 3 runs: 1 to 2 s each on 4 vCPUs (AMD EPYC), summing to 4 s.", "HSE06+SOC single point with band energies, 3 runs (8 atoms, 3×3×3 k-mesh, light settings): from 2.1 min (bands at 9 k-points) to 2.4 min (bands at 12 k-points) on 16 vCPUs (AMD EPYC), summing to 6.7 min.", "BoltzTraP2, band interpolation and Boltzmann transport (8 atoms, 18 bands, 92 irreducible k-points): 6 s on 4 vCPUs (AMD EPYC).", "BoltzTraP2, band interpolation and search for valleys (8 atoms, 18 bands, 92 irreducible k-points): 3 s on 4 vCPUs (AMD EPYC).", "Together these used 2.2 vCPU-hours."]}}